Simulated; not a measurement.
{"material": "amorphous Ta₀.₆Zn₀.₄O₁.₆₃N₀.₁₈ on Ge", "family": "amorphous insulators on silicon, germanium and other cubic channels", "design": {"channel": "Ge", "host": "Ta", "guest": "Zn", "share": 0.4, "nitrogen": 0.1}, "what": "one cell of amorphous Ta₀.₆Zn₀.₄O₁.₆₃N₀.₁₈", "formula": "Ta23Zn15N7O62", "method": "Quenched from the melt with the learned potential PET-MAD, which also gave the vibrations, and relaxed with its cell in r²SCAN (our DFT code). The gap with vibrations is from one snapshot, so its difference from the gap at rest is noisy. A gap is at Γ. It passes over one filled level for every 20 anions, and up to as many empty ones that are spread over fewer than ten atoms. The optical permittivity is from r²SCAN in VASP.", "check_against_measurements": {"summary": "This method failed its check, against internal photoemission from one group on 12 channels and photoemission from seven groups on silicon. Between channels, a change in the insulator's conduction edge over the channel's valence edge was 0.68 eV off (root mean square), where 0.5 was allowed and predicting no change gives 0.70. A change of insulator was 0.69 eV off for electrons, against 0.64, and 0.87 for holes, against 0.92. Without silica, both were about twice as far off as predicting no change. Against internal photoemission, the conduction edges of insulators other than silica lay 0.5 eV too low on silicon, on average, and 0.5 eV too high on germanium. Barriers for holes were 0.7 eV too high on average, and Al₂O₃'s and HfO₂'s on silicon 0.9 to 2.3 eV too high. Nine of the alloy channels weren't compared, SiGe among them. The channel's gap, which the barrier for electrons subtracts, is unchecked, as are the density, the permittivity and the bonds.", "properties": {}}, "caveats": ["By our own rule, a cell is partly crystallised if its cations' strongest Bragg peak is over half a perfect crystal's. Glassy ones have 0.15 to 0.4 of it, and some lie between.", "The hybrid's gaps of these glasses can miss those of real films by about 2 eV either way. Silica's is 9.9 eV against a measured 8.9 (Afanas'ev and Stesmans, 2000)."], "quench_ps": 15.3, "partly_crystallised": false, "density_g_cm3": 7.311, "optical_permittivity_zz": 4.544, "gap_ev": {"r2scan": 3.19, "hse06": 4.129, "dielectric_dependent_pbe0": 4.639, "dielectric_dependent_pbe0_with_vibrations": 4.838}, "cations": {"Ta": {"anions_around": 5.739, "median_bond_angstrom": 1.984}, "Zn": {"anions_around": 3.867, "median_bond_angstrom": 1.99}}, "largest_force_left_ev_angstrom": 0.055, "structure_from_learned_potential": {"lattice_angstrom": [[11.244, 0.0, 0.0], [0.0, 11.244, 0.0], [0.0, 0.0, 11.244]], "sites_fractional": [["Zn", 0.784, 0.9039, 0.5804], ["Ta", 0.8963, 0.9197, 0.8561], ["Zn", 0.6628, 0.3601, 0.7219], ["O", 0.6251, 0.9532, 0.6328], ["Ta", 0.1653, 0.8529, 0.8493], ["O", 0.5475, 0.7062, 0.6285], ["Ta", 0.4421, 0.0814, 0.3482], ["Zn", 0.5452, 0.3369, 0.4691], ["O", 0.4546, 0.8598, 0.1021], ["O", 0.1088, 0.8203, 0.4548], ["O", 0.5015, 0.1617, 0.224], ["Zn", 0.3082, 0.1529, 0.7865], ["O", 0.3986, 0.962, 0.5704], ["O", 0.4704, 0.0785, 0.8135], ["O", 0.9088, 0.3435, 0.7233], ["O", 0.2824, 0.2194, 0.9371], ["O", 0.8227, 0.5872, 0.0475], ["N", 0.2854, 0.1844, 0.3663], ["Ta", 0.2514, 0.8717, 0.5441], ["Zn", 0.0151, 0.6296, 0.9727], ["Ta", 0.2857, 0.8822, 0.1473], ["Ta", 0.5265, 0.0847, 0.6446], ["O", 0.9764, 0.5226, 0.8494], ["O", 0.629, 0.2043, 0.681], ["Zn", 0.1653, 0.1036, 0.2703], ["O", 0.1842, 0.5908, 0.382], ["O", 0.686, 0.7367, 0.1892], ["Ta", 0.1616, 0.0998, 0.9962], ["Ta", 0.0154, 0.343, 0.8508], ["O", 0.2196, 0.8025, 0.694], ["O", 0.939, 0.3547, 0.0043], ["Zn", 0.3106, 0.3323, 0.2701], ["O", 0.3213, 0.9637, 0.2886], ["N", 0.0241, 0.6502, 0.1519], ["O", 0.8589, 0.841, 0.0215], ["O", 0.0721, 0.2018, 0.606], ["Ta", 0.7601, 0.104, 0.0689], ["O", 0.1449, 0.9801, 0.1322], ["Ta", 0.0741, 0.4862, 0.476], ["Zn", 0.5419, 0.3027, 0.1288], ["O", 0.922, 0.9551, 0.6916], ["O", 0.834, 0.0213, 0.4641], ["O", 0.0124, 0.7701, 0.8504], ["N", 0.4262, 0.4351, 0.8518], ["Zn", 0.5146, 0.8289, 0.4966], ["Ta", 0.8816, 0.0071, 0.3051], ["O", 0.5389, 0.9381, 0.364], ["O", 0.5322, 0.6418, 0.4068], ["O", 0.6148, 0.4735, 0.1057], ["O", 0.2031, 0.7597, 0.2288], ["Ta", 0.4718, 0.9699, 0.9506], ["O", 0.3774, 0.358, 0.106], ["O", 0.02, 0.5443, 0.6204], ["O", 0.964, 0.6042, 0.3907], ["O", 0.7494, 0.6409, 0.7087], ["O", 0.7459, 0.8518, 0.8175], ["O", 0.3527, 0.5884, 0.2282], ["N", 0.6959, 0.2556, 0.0594], ["O", 0.6955, 0.3014, 0.3908], ["O", 0.058, 0.1848, 0.8888], ["Ta", 0.7732, 0.4175, 0.0275], ["O", 0.514, 0.1591, 0.483], ["O", 0.0266, 0.0705, 0.3563], ["Ta", 0.219, 0.2066, 0.531], ["Zn", 0.5969, 0.8818, 0.2127], ["Ta", 0.8103, 0.4124, 0.3759], ["N", 0.7329, 0.4326, 0.8619], ["O", 0.1819, 0.0256, 0.5363], ["O", 0.0524, 0.9665, 0.9302], ["O", 0.1976, 0.3761, 0.5067], ["O", 0.1734, 0.3899, 0.8314], ["O", 0.593, 0.654, 0.8993], ["Ta", 0.369, 0.5845, 0.4149], ["Zn", 0.9925, 0.0597, 0.5575], ["Ta", 0.3038, 0.3914, 0.9532], ["Zn", 0.4206, 0.4833, 0.6914], ["O", 0.3501, 0.2048, 0.6368], ["O", 0.9726, 0.365, 0.4234], ["O", 0.7171, 0.5527, 0.3564], ["O", 0.5691, 0.4538, 0.601], ["N", 0.7974, 0.4798, 0.5535], ["O", 0.3439, 0.7657, 0.45], ["O", 0.1498, 0.4183, 0.2293], ["O", 0.3362, 0.5568, 0.572], ["O", 0.6162, 0.0117, 0.0087], ["Ta", 0.6155, 0.7535, 0.7789], ["Ta", 0.1927, 0.5712, 0.1765], ["Ta", 0.0452, 0.7346, 0.3245], ["Zn", 0.5669, 0.492, 0.9273], ["O", 0.8972, 0.13, 0.1713], ["O", 0.4827, 0.8481, 0.8393], ["O", 0.7269, 0.002, 0.2112], ["O", 0.1297, 0.2047, 0.122], ["N", 0.9169, 0.8381, 0.2761], ["O", 0.855, 0.3973, 0.211], ["Ta", 0.8473, 0.7298, 0.1366], ["Ta", 0.6751, 0.6097, 0.5265], ["O", 0.2167, 0.5346, 0.0145], ["O", 0.7465, 0.7556, 0.5035], ["Ta", 0.867, 0.5156, 0.7074], ["O", 0.2453, 0.7995, 0.981], ["Zn", 0.5971, 0.591, 0.2324], ["Zn", 0.0026, 0.3126, 0.1714], ["O", 0.3313, 0.0285, 0.0337], ["O", 0.8369, 0.0643, 0.9218], ["O", 0.235, 0.0042, 0.8281], ["O", 0.4215, 0.4217, 0.379]]}, "structure_after_r2scan": {"lattice_angstrom": [[11.547, -0.071, 0.079], [-0.071, 11.42, -0.161], [0.079, -0.161, 10.738]], "sites_fractional": [["Zn", 0.7791, 0.9037, 0.5884], ["Ta", 0.9017, 0.9122, 0.8528], ["Zn", 0.6614, 0.3525, 0.7136], ["O", 0.61, 0.9446, 0.622], ["Ta", 0.1628, 0.8552, 0.8413], ["O", 0.5501, 0.6965, 0.6376], ["Ta", 0.4366, 0.0775, 0.3582], ["Zn", 0.5412, 0.3417, 0.4574], ["O", 0.4503, 0.8691, 0.1067], ["O", 0.1214, 0.8385, 0.4323], ["O", 0.4918, 0.154, 0.2242], ["Zn", 0.3056, 0.1466, 0.7811], ["O", 0.3939, 0.9954, 0.5496], ["O", 0.4583, 0.0743, 0.8077], ["O", 0.8996, 0.3367, 0.7132], ["O", 0.2765, 0.215, 0.9434], ["O", 0.8249, 0.5794, 0.0499], ["N", 0.2801, 0.1837, 0.373], ["Ta", 0.2553, 0.8908, 0.5194], ["Zn", 0.0157, 0.6194, 0.9668], ["Ta", 0.2843, 0.8891, 0.1519], ["Ta", 0.5311, 0.0836, 0.6414], ["O", 0.9846, 0.5075, 0.843], ["O", 0.6385, 0.1922, 0.69], ["Zn", 0.1436, 0.1075, 0.2939], ["O", 0.1944, 0.5949, 0.3862], ["O", 0.6791, 0.7349, 0.186], ["Ta", 0.1579, 0.0998, 0.003], ["Ta", 0.028, 0.3227, 0.8216], ["O", 0.2216, 0.8237, 0.6754], ["O", 0.9345, 0.3407, 0.9824], ["Zn", 0.3048, 0.3271, 0.2743], ["O", 0.3109, 0.9538, 0.3159], ["N", 0.0308, 0.6568, 0.1421], ["O", 0.8479, 0.8252, 0.0067], ["O", 0.0832, 0.2206, 0.6561], ["Ta", 0.7601, 0.1037, 0.0695], ["O", 0.1458, 0.9831, 0.1485], ["Ta", 0.0688, 0.4916, 0.4664], ["Zn", 0.5465, 0.2983, 0.1372], ["O", 0.9296, 0.9613, 0.685], ["O", 0.7904, 0.0136, 0.4555], ["O", 0.0148, 0.77, 0.8358], ["N", 0.4413, 0.4189, 0.8575], ["Zn", 0.5238, 0.825, 0.4976], ["Ta", 0.8701, 0.0035, 0.3105], ["O", 0.5333, 0.9398, 0.362], ["O", 0.5353, 0.6326, 0.408], ["O", 0.6197, 0.4649, 0.1089], ["O", 0.2101, 0.7566, 0.2203], ["Ta", 0.4704, 0.9734, 0.9542], ["O", 0.3826, 0.3534, 0.1119], ["O", 0.013, 0.538, 0.6177], ["O", 0.9731, 0.6152, 0.3896], ["O", 0.7468, 0.631, 0.7148], ["O", 0.754, 0.852, 0.7895], ["O", 0.3636, 0.5932, 0.2273], ["N", 0.6982, 0.2545, 0.0584], ["O", 0.6849, 0.3099, 0.3643], ["O", 0.056, 0.1773, 0.8968], ["Ta", 0.7808, 0.406, 0.0257], ["O", 0.5174, 0.1706, 0.4832], ["O", 0.0057, 0.0712, 0.3891], ["Ta", 0.221, 0.2241, 0.5448], ["Zn", 0.5954, 0.8795, 0.2087], ["Ta", 0.8052, 0.4138, 0.3704], ["N", 0.7377, 0.4333, 0.8531], ["O", 0.1823, 0.0462, 0.5519], ["O", 0.0497, 0.9609, 0.9372], ["O", 0.1871, 0.3803, 0.505], ["O", 0.18, 0.3823, 0.8335], ["O", 0.601, 0.6565, 0.9191], ["Ta", 0.3674, 0.5863, 0.4262], ["Zn", 0.0125, 0.0697, 0.5797], ["Ta", 0.3125, 0.3848, 0.9549], ["Zn", 0.4228, 0.4691, 0.6938], ["O", 0.3506, 0.2376, 0.6443], ["O", 0.969, 0.3712, 0.4087], ["O", 0.7265, 0.5563, 0.3479], ["O", 0.5703, 0.4503, 0.5995], ["N", 0.7938, 0.4751, 0.55], ["O", 0.3593, 0.7674, 0.4644], ["O", 0.1555, 0.4282, 0.224], ["O", 0.3377, 0.558, 0.589], ["O", 0.6107, 0.0255, 0.0047], ["Ta", 0.623, 0.7466, 0.7873], ["Ta", 0.2111, 0.5774, 0.1741], ["Ta", 0.043, 0.74, 0.3069], ["Zn", 0.5767, 0.4924, 0.9307], ["O", 0.887, 0.1283, 0.1823], ["O", 0.4965, 0.8482, 0.8449], ["O", 0.7267, 0.9892, 0.2009], ["O", 0.1202, 0.2035, 0.1381], ["N", 0.9116, 0.8359, 0.2728], ["O", 0.865, 0.4015, 0.1993], ["Ta", 0.8351, 0.7254, 0.1347], ["Ta", 0.6762, 0.6066, 0.5285], ["O", 0.2421, 0.537, 0.0082], ["O", 0.7414, 0.7526, 0.5078], ["Ta", 0.8591, 0.5026, 0.7182], ["O", 0.2465, 0.8079, 0.9746], ["Zn", 0.5919, 0.5877, 0.232], ["Zn", 0.0121, 0.3288, 0.1619], ["O", 0.3266, 0.0282, 0.0386], ["O", 0.8398, 0.0538, 0.9227], ["O", 0.223, 0.01, 0.8297], ["O", 0.4131, 0.4252, 0.3834]]}, "run_times": ["r²SCAN and HSE06 on the channel's crystal in our DFT code (8 atoms): 44 s on 16 vCPUs (Intel Xeon).", "melt, quench and vibrations of the glass with PET-MAD, 6 runs (107 atoms): 2,557 to 2,796 s each on 4 vCPUs (AMD EPYC).", "r²SCAN relaxation of the glass in our DFT code, 6 runs (107 atoms): 301 to 805 s each on 16 vCPUs (AMD EPYC, Intel Xeon).", "levels of the glass in our DFT code, once with HSE06 and twice with dielectric-dependent PBE0, 6 runs (107 atoms): 282 to 691 s each on 16 vCPUs (AMD EPYC, Intel Xeon).", "melt and quench of the insulator on the channel with PET-MAD, 10 runs (235 atoms): 1,018 to 1,513 s each on 16 vCPUs (AMD EPYC).", "r²SCAN relaxation of the stack in our DFT code, 10 runs (235 atoms): 242 to 558 s each on 16 vCPUs (AMD EPYC, Intel Xeon)."]}